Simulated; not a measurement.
{"formula": "Rh2Bi3", "space_group": "R-3c", "property": "electric field gradients and quadrupole couplings", "method": {"name": "r²SCAN", "program": "dft", "known_error": "In our tests on 74 crystals, 83 quadrupole couplings of various elements lay typically 10% from the measured ones, and within 25% four times in five, though small ones can be far off."}, "notes": ["The gradients are for atoms at rest. Vzz is the tensor's principal value of largest size. A coupling is the size of eQVzz/h, for the isotope's tabulated quadrupole moment Q (Stone, IAEA, INDC(NDS)-0833, 2021, and for Bi arXiv:2503.19488). The gradients are calculated with harder PAW data than usual, which can change the gradients at elements other than Bi by about a tenth.", "Spin–orbit coupling is left out, which can move the gradients at and beside Bi. In our tests it moved some heavy elements' by next to nothing, and Bi's in Bi₂Se₃ by over half."], "caution": "Some of these results are doubtful; see the notes after them.", "structure": {"cell": {"a": 6.969, "c": 17.209}, "sites": [["Rh", "12c", 0, 0, 0.1652], ["Bi", "18e", 0.3377, 0, 0.25]], "relaxed_in": "r²SCAN", "starting_structure": "a calculated one from the Alexandria database"}, "values": {"sites": {"Rh": {"Vzz_1e21_V_per_m2": 0.16, "asymmetry": 0.08}, "Bi": {"Vzz_1e21_V_per_m2": 55.7, "asymmetry": 0.24, "Vzz_axis": "at 84° to its shortest bond (to Rh)", "isotope": "209Bi", "quadrupole_coupling_size_MHz": 568, "highest_NQR_line_MHz": 94.3}}}, "ground_state": {"method": "r²SCAN", "program": "dft", "energy_above_hull_meV_per_atom": 66, "magnetic_order": "none"}, "notes_on_the_results": {"notes": ["By Löwdin's projections, Bi's p orbital along the axis of Vzz holds 0.93 electrons, and the two across it 1.09 each on average. These counts move charge from anions to cations, so they compare only between sites with like neighbours, and to about 0.03 electron. In our tests an imbalance of under 0.2 electron followed the gradient poorly.", "At Rh, a coarser mesh of k-points may change the gradient by up to a quarter, or by 0.04 × 10²¹ V/m² where it is small.", "The remaining notes are on the crystal's structure and ground state.", "The crystal's relaxation began in space group C2/c with 10 atoms in the primitive cell, and ended within 0.03 Å of the higher symmetry of space group R-3c."]}, "run_times": {"this_property": ["r²SCAN single point with electric field gradients, 2 runs (10 atoms, 800 eV cutoff): 2.3 min (9×9×9 k-mesh) and 3.4 min (12×12×12 k-mesh) on 16 vCPUs (Intel Xeon).", "r²SCAN single point (10 atoms, 7×7×7 k-mesh): 28 s on 16 vCPUs (Intel Xeon).", "Together these used 98 vCPU-minutes."]}}